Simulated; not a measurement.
{"formula": "Li2Mg(SeO3)2", "space_group": "P-3", "property": "one free layer's structure and bands, and the energy to peel it off the crystal", "method": {"name": "r²SCAN+rVV10, with HSE06 for the gap that is marked so", "program": "dft", "known_error": "In our tests its exfoliation energies lay within the wide scatter of measurements for three crystals and 35% under the one measurement for a fourth, the gaps of 11 monolayers were on average a fifth narrower than tunnelling spectra give on a substrate (which itself narrows them), and the ionisation energies of three dichalcogenides were within 0.15 eV of the usual values on a substrate, so that with the narrow gaps their affinities came out 0.4 to 0.6 eV too large, while wide-gap BN's ionisation energy was 1.5 eV too small. Those tests were all without HSE06."}, "notes": ["The layer's values leave out spin–orbit coupling.", "The layer was relaxed with about 14 Å of vacuum between its images, keeping its symmetry, and wasn't tested for distortions or unstable vibrations. Its cell is converged to about 0.3% by its stress, with any steps made between relaxations in fixed cells.", "The space group and the ground state are the bulk crystal's, as are the sizes of the errors in the later notes, though their warnings about the method hold for the layer too.", "The remaining notes are on the crystal's structure and ground state.", "The gap in r²SCAN+rVV10 is typically 20 to 30% too narrow, by our tests."], "caution": "Some of these results are doubtful; see the notes after them.", "structure": {"free_layer": {"layer_group_in_its_standard_setting": "p-3", "cell": {"a": 5.073, "b": 5.073, "gamma": 120.0}, "columns": ["element", "x", "y", "height_Å"], "atoms": [["Li", 0.3333, 0.6667, -0.807], ["Li", 0.6667, 0.3333, 0.807], ["Mg", 0.0, 0.0, 0.0], ["Se", 0.6667, 0.3333, -1.967], ["Se", 0.3333, 0.6667, 1.967], ["O", 0.3587, 0.3122, -1.194], ["O", 0.6878, 0.0466, -1.194], ["O", 0.9535, 0.6413, -1.194], ["O", 0.0466, 0.3587, 1.194], ["O", 0.3122, 0.9535, 1.194], ["O", 0.6413, 0.6878, 1.194]], "relaxed_in": "r²SCAN+rVV10"}, "bulk_crystal": {"cell": {"a": 5.081, "c": 6.224}, "sites": [["Li", "2d", "1/3", "2/3", 0.1297], ["Mg", "1a", 0, 0, 0], ["Se", "2d", "1/3", "2/3", 0.6847], ["O", "6g", 0.047, 0.3589, 0.8089]], "relaxed_in": "r²SCAN+rVV10", "starting_structure": "a calculated one from the Alexandria database"}}, "values": {"exfoliation_energy_meV_per_Å2": 14.5, "exfoliation_energy_meV_per_atom": 29, "exfoliation_energy_from_a_better_stacking_meV_per_Å2": 15.2, "layer_band_gap_eV": 5.22, "layer_gap_is_direct": false, "layer_least_direct_gap_eV": 5.4, "layer_valence_top_at": "Γ", "layer_conduction_bottom_at": "M", "layer_band_gap_hse06_eV": 6.02, "layer_ionisation_energy_eV": 5.92, "layer_electron_affinity_eV": 0.71, "layer_magnetic_order": "none", "layer_thickness_between_outermost_nuclei_Å": 3.93, "layer_strain_when_freed_percent": -0.2, "layer_spacing_in_the_crystal_Å": 6.22, "shortest_contact_between_layers_Å": 3.45}, "ground_state": {"method": "r²SCAN+rVV10", "program": "dft", "energy_above_hull_meV_per_atom": 30, "magnetic_order": "none"}, "notes_on_the_results": {"notes": ["By an estimate from runs of rigid layers, the crystal would gain 0.8 meV/Å² by sliding its layers to another stacking.", "Where the edges lie is less sure than the gap, since other valleys may come close.", "In HSE06, by the DFT code, at the same positions and without spin–orbit coupling, the layer's gap is 6.02 eV, direct or nearly so. The crystal's gap in HSE06 is 5.36 eV.", "The shortest contact between the crystal's layers is Li–Se, which may be partly a chemical bond, unlike those in the van der Waals crystals of our tests."]}, "run_times": {"this_property": ["r²SCAN+rVV10 single point, 7 runs (11 atoms): from 8 s to 15 s (both of those: 5×5×5 k-mesh) on 4 vCPUs (Intel Xeon), summing to 63 s.", "r²SCAN+rVV10 relaxation in a fixed cell, 2 runs (11 atoms, 25 k-points, cell with vacuum): 4 s (4 steps) and 5 s (5 steps) on 16 vCPUs (AMD EPYC).", "r²SCAN+rVV10 relaxation in a fixed cell (11 atoms, 25 k-points, cell with vacuum, 5 steps): 14 s on 4 vCPUs (Intel Xeon).", "r²SCAN+rVV10 single point with band energies, 2 runs (11 atoms, 25 k-points, cell with vacuum): 5 s (bands at 36 k-points) and 13 s (bands at 40 k-points) on 16 vCPUs (Intel Xeon).", "HSE06 single point with band energies, 2 runs (11 atoms): 15 s (36 k-points, bands at 3 k-points) and 18 s (32 k-points, bands at 1 k-point, cell with vacuum) on 16 vCPUs (Intel Xeon).", "Together these used 21 vCPU-minutes."]}}